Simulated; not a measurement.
{"material": "amorphous Si₅₆C₄₄ at 2.342 g/cm³", "nominal_atomic_percent": {"C": 44.0, "Si": 56.0}, "how_its_cells_were_made": "Learned potentials (NEPs) cooled 6 melts of about 100 atoms (starting temperature 3300 to 3700 K) at 29 to 500 K/ps, at the stated density. Of several coolings of each, the amorphous one of lowest energy was annealed by the learned potential PET-MAD. The amorphous ones were 5 from the NEP fitted to PBEsol. VASP, in r²SCAN+rVV10 without spin, then relaxed each glass's atoms at 0 K. Springs hindered gas molecules from forming while it was hot. The density is an input. So fast a quench leaves far more dangling bonds than a real film has, and the composition may really crystallise or unmix.", "remarks": ["Some of these results are doubtful; see the notes after them."], "cell": "Number 5 of 5. One cell's values scatter about the glass's.", "atoms_in_the_cell": {"C": 44, "Si": 56}, "structure": {"method": "A learned potential's quench, last relaxed in r²SCAN+rVV10 by our DFT code.", "cubic_cell_side_angstrom": 11.421, "positions_angstrom": {"C": [[4.78, 8.69, 3.22], [5.18, 10.37, 0.71], [7.1, 6.69, 3.24], [3.33, 6.79, 7.31], [6.64, 1.85, 1.61], [8.13, 3.46, 6.96], [7.58, 9.29, 10.12], [0.54, 2.19, 10.83], [3.34, 7.35, 1.42], [8.23, 0.75, 10.52], [3.9, 5.76, 10.2], [6.1, 7.36, 0.52], [8.07, 10.89, 1.96], [4.89, 4.67, 1.64], [9.81, 7.16, 9.58], [0.83, 5.11, 9.45], [6.96, 6.07, 9.38], [3.12, 2.83, 9.01], [0.55, 7.5, 0.06], [4.89, 5.37, 4.7], [1.67, 8.2, 8.92], [6.0, 3.29, 10.47], [1.23, 2.44, 2.48], [5.48, 11.33, 4.07], [7.53, 5.97, 6.28], [5.35, 0.41, 9.3], [3.69, 1.86, 0.32], [10.98, 11.18, 2.7], [7.05, 8.92, 5.41], [10.74, 10.01, 10.47], [9.48, 2.28, 1.51], [2.81, 11.22, 2.46], [9.23, 3.89, 9.87], [7.82, 3.82, 4.0], [4.7, 8.67, 9.56], [5.1, 4.35, 7.68], [2.6, 11.12, 10.39], [10.67, 4.82, 0.84], [4.1, 2.51, 3.56], [2.04, 4.62, 0.81], [4.49, 9.89, 6.77], [4.15, 1.45, 6.44], [7.75, 4.83, 1.0], [9.31, 7.31, 11.09]], "Si": [[10.88, 5.16, 2.72], [8.25, 0.99, 0.92], [2.0, 8.43, 0.71], [3.91, 10.28, 3.69], [2.33, 0.96, 5.81], [2.88, 10.08, 5.81], [2.44, 6.37, 9.01], [8.71, 7.61, 2.66], [7.3, 2.68, 5.4], [4.87, 8.53, 1.36], [6.77, 5.0, 7.69], [9.59, 10.02, 2.39], [0.68, 5.6, 11.4], [10.88, 1.63, 2.68], [3.36, 7.34, 3.41], [3.65, 1.22, 9.93], [1.12, 10.62, 1.83], [5.25, 2.89, 0.81], [3.72, 3.09, 7.18], [5.12, 1.63, 4.78], [6.08, 10.42, 5.64], [1.41, 3.31, 9.57], [5.79, 10.12, 10.26], [4.56, 4.11, 9.45], [2.59, 1.5, 3.41], [9.24, 5.95, 0.94], [4.09, 4.31, 3.37], [8.35, 2.78, 8.6], [11.42, 8.28, 9.78], [4.81, 8.26, 7.68], [9.23, 4.96, 6.51], [6.35, 0.01, 2.28], [9.75, 3.88, 4.35], [6.75, 1.62, 9.74], [6.29, 8.14, 4.01], [8.94, 10.57, 10.24], [3.57, 5.61, 0.65], [2.12, 8.19, 7.07], [5.38, 6.96, 10.22], [0.78, 0.0, 11.01], [10.28, 3.16, 0.02], [5.07, 0.13, 7.45], [10.27, 5.34, 8.95], [10.49, 8.57, 0.59], [6.36, 5.88, 1.66], [3.62, 0.01, 0.76], [7.12, 7.74, 6.79], [7.47, 4.57, 10.57], [4.05, 5.29, 6.38], [7.76, 8.21, 0.3], [7.88, 3.24, 2.16], [6.81, 5.42, 4.58], [2.89, 9.24, 10.06], [8.05, 7.68, 9.0], [1.95, 2.69, 0.72], [1.71, 4.37, 2.7]]}}, "density": {"method": "It's an input.", "g_per_cm3": 2.34}, "pressure": {"method": "The static pressure at that density, in r²SCAN+rVV10 by our DFT code.", "known_error": "It was within 1.5 GPa of VASP's in 19 films. It depends on the quench, and isn't a prediction of a deposited film's stress.", "gpa": -8.3}, "thermal_conductivity": {"method": "Calculated by the harmonic theory of Allen and Feldman, in r²SCAN+rVV10 without spin, by our plane-wave PAW DFT code. That relaxed the cell's atoms again at its volume, to 0.003 eV/Å, and found its force constants by perturbation theory, at 500 eV and the k-point (¼, ¼, ¼). They were interpolated to 4×4×4 wavevectors. The long-ranged forces of the Born charges are left out in this cell, where the filled and empty levels at that k-point, which may be a defect's, lie within 0.5 eV, and the levels there are smeared by 0.05 eV. A mode's diffusivity sums its couplings to the others by the heat flux, and we gave that sum's delta function a Gaussian's standard deviation of 1.5 meV, which is four spacings of the lower half of the modes. The modes have Bose–Einstein statistics, and the structure is frozen at every temperature. Anharmonicity, the long free paths of sound waves, any electrons' heat and a film's interfaces are left out.", "known_error": "It failed its check, and can read far too low. For 17 films of silicon nitride, silicon and carbon at room temperature, it gave a median 0.7 of the measured value, and 0.4 to 1.0 for eight in ten. It told them apart no better than one constant does. Hydrogenated silicon came out at a third of the measured value, and a bulk diamond-like carbon at under a tenth. Three carbon films read 0.8 to 1.5 at room temperature, and 0.4 to 0.9 at 100 K.", "cautions": ["Some of these results are doubtful; see the notes after them."], "at_300_k_w_per_m_k": 0.909, "along_x_y_and_z_at_300_k_w_per_m_k": [0.918, 1.03, 0.78], "by_temperature_w_per_m_k": {"100 K": 0.406, "150 K": 0.614, "200 K": 0.754, "250 K": 0.847, "300 K": 0.909, "400 K": 0.984, "500 K": 1.02, "600 K": 1.05}, "notes_on_the_results": {"cautions": ["In this cell, halving or doubling the Gaussian changes the value at 100 K by 16%."]}}, "notes_on_the_results": {"remarks": ["1 of the 6 melts ended with crystallites or stacked layers, and is left out.", "The cells that count have small voids, as 4% of their volume lies over 2.5 Å from any atom."]}, "run_times": ["r²SCAN+rVV10 relaxation, perturbation theory and Allen–Feldman sums in our DFT code (100 atoms): 626 s on 16 vCPUs (AMD EPYC)."]}